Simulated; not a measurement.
{"series": "Ions by the loss of F from AsFClₙ, in the gas", "what_changes": "the number of Cl ligands, n", "about": "These values are gathered from the members' own records, and the series may have further members that aren't given here. A pair of members is compared in the methods that have both. The methods disagree on it if two put it in opposite orders, each by more than any stated margin, and it's otherwise too close to tell if one is within that margin. Signs are counted likewise. A percentage is null where the mean size is within the margin. Agreement between methods doesn't show that they're right.", "quantities": [{"quantity": "the threshold at 0 K of dissociative attachment, with the electron on what is lost, in eV", "methods_and_checks": ["A threshold is the least energy that an electron has to bring for the parts at rest, with no barrier or resonance calculated, and a negative one means that the step gives out energy. Single points in PySCF, in a triple-zeta basis with diffuse functions (quadruple zeta for CCSD(T)), on ωB97X-D3(BJ) structures, with a shared spin–orbit shift and, unless the value is vertical, zero-point energy. A member may never have been made. Each ion has the lowest form that any start reached. Other isomers weren't searched for, and may lie lower. Thresholds of attachment aren't checked against measurements."], "members": [{"member": "e⁻ + AsF → As + F⁻", "ωB97M-V": 0.9, "PBE0-D3(BJ)": 0.94, "r²SCAN-D4": 1.0, "B2GP-PLYP-D3(BJ)": 0.82, "CCSD(T)": 0.76}, {"member": "e⁻ + AsFCl → AsCl + F⁻", "ωB97M-V": 1.05, "PBE0-D3(BJ)": 1.06, "r²SCAN-D4": 1.11, "B2GP-PLYP-D3(BJ)": 0.97, "CCSD(T)": 0.99}, {"member": "e⁻ + AsFCl2 → AsCl2 + F⁻", "ωB97M-V": 1.18, "PBE0-D3(BJ)": 1.16, "r²SCAN-D4": 1.22, "B2GP-PLYP-D3(BJ)": 1.12, "CCSD(T)": 1.21}], "agreement": {"margin": 0.05, "all methods": {"on_each_member's_sign": {"agree": 3, "disagree": 0}, "on_each_pair's_order": {"agree": 3, "disagree": 0}}, "PBE0-D3(BJ) against ωB97M-V": {"on_each_member's_sign": {"agree": 3, "disagree": 0}, "on_each_pair's_order": {"agree": 3, "disagree": 0}, "mean_difference": 0.01, "mean_absolute_difference_as_percent_of_the_mean_size": 2.2, "mean_absolute_difference_in_changes_between_members_as_percent_of_their_mean_size": 21.4}, "r²SCAN-D4 against ωB97M-V": {"on_each_member's_sign": {"agree": 3, "disagree": 0}, "on_each_pair's_order": {"agree": 3, "disagree": 0}, "mean_difference": 0.0667, "mean_absolute_difference_as_percent_of_the_mean_size": 6.4, "mean_absolute_difference_in_changes_between_members_as_percent_of_their_mean_size": 21.4}, "B2GP-PLYP-D3(BJ) against ωB97M-V": {"on_each_member's_sign": {"agree": 3, "disagree": 0}, "on_each_pair's_order": {"agree": 3, "disagree": 0}, "mean_difference": -0.0733, "mean_absolute_difference_as_percent_of_the_mean_size": 7.0, "mean_absolute_difference_in_changes_between_members_as_percent_of_their_mean_size": 7.1}, "CCSD(T) against ωB97M-V": {"on_each_member's_sign": {"agree": 3, "disagree": 0}, "on_each_pair's_order": {"agree": 3, "disagree": 0}, "mean_difference": -0.0567, "mean_absolute_difference_as_percent_of_the_mean_size": 7.3, "mean_absolute_difference_in_changes_between_members_as_percent_of_their_mean_size": 60.7}}}, {"quantity": "the threshold at 0 K of dissociative ionisation, in eV", "methods_and_checks": ["A threshold is the least energy that an electron has to bring for the parts at rest, with no barrier or resonance calculated, and a negative one means that the step gives out energy. Single points in PySCF, in a triple-zeta basis with diffuse functions (quadruple zeta for CCSD(T)), on ωB97X-D3(BJ) structures, with a shared spin–orbit shift and, unless the value is vertical, zero-point energy. A member may never have been made. Each ion has the lowest form that any start reached. Other isomers weren't searched for, and may lie lower. The check that follows covers only the members that are marked as within it. On 16 measured thresholds of dissociative ionisation (of halomethanes, three hydrides and three carbonyls), ωB97M-V is off by a mean of 0.25 eV (2.1%), which passes the limit of 3% that was set beforehand, as do its trends."], "members": [{"member": "e⁻ + AsF → As⁺ + F + 2 e⁻", "note": "One determinant may give only part of the spin–orbit lowering of the free As⁺, so thresholds that produce it may be too high.", "ωB97M-V": 13.84, "PBE0-D3(BJ)": 13.98, "r²SCAN-D4": 14.26, "B2GP-PLYP-D3(BJ)": 13.85, "CCSD(T)": 13.9}, {"member": "e⁻ + AsFCl → AsCl⁺ + F + 2 e⁻", "ωB97M-V": 13.25, "PBE0-D3(BJ)": 13.28, "r²SCAN-D4": 13.45, "B2GP-PLYP-D3(BJ)": 13.24, "CCSD(T)": 13.29}, {"member": "e⁻ + AsFCl2 → AsCl2⁺ + F + 2 e⁻", "ωB97M-V": 13.12, "PBE0-D3(BJ)": 13.05, "r²SCAN-D4": 13.17, "B2GP-PLYP-D3(BJ)": 13.08, "CCSD(T)": 13.17}], "agreement": {"margin": 0.05, "all methods": {"on_each_member's_sign": {"agree": 3, "disagree": 0}, "on_each_pair's_order": {"agree": 3, "disagree": 0}}, "PBE0-D3(BJ) against ωB97M-V": {"on_each_member's_sign": {"agree": 3, "disagree": 0}, "on_each_pair's_order": {"agree": 3, "disagree": 0}, "mean_difference": 0.0333, "mean_absolute_difference_as_percent_of_the_mean_size": 0.6, "mean_absolute_difference_in_changes_between_members_as_percent_of_their_mean_size": 29.2}, "r²SCAN-D4 against ωB97M-V": {"on_each_member's_sign": {"agree": 3, "disagree": 0}, "on_each_pair's_order": {"agree": 3, "disagree": 0}, "mean_difference": 0.223, "mean_absolute_difference_as_percent_of_the_mean_size": 1.7, "mean_absolute_difference_in_changes_between_members_as_percent_of_their_mean_size": 51.4}, "B2GP-PLYP-D3(BJ) against ωB97M-V": {"on_each_member's_sign": {"agree": 3, "disagree": 0}, "on_each_pair's_order": {"agree": 3, "disagree": 0}, "mean_difference": -0.0133, "mean_absolute_difference_as_percent_of_the_mean_size": 0.1, "mean_absolute_difference_in_changes_between_members_as_percent_of_their_mean_size": 6.9}, "CCSD(T) against ωB97M-V": {"on_each_member's_sign": {"agree": 3, "disagree": 0}, "on_each_pair's_order": {"agree": 3, "disagree": 0}, "mean_difference": 0.05, "mean_absolute_difference_as_percent_of_the_mean_size": 0.4, "mean_absolute_difference_in_changes_between_members_as_percent_of_their_mean_size": 2.8}}}, {"quantity": "the threshold at 0 K of dissociative attachment, with the electron on what remains, in eV", "methods_and_checks": ["A threshold is the least energy that an electron has to bring for the parts at rest, with no barrier or resonance calculated, and a negative one means that the step gives out energy. Single points in PySCF, in a triple-zeta basis with diffuse functions (quadruple zeta for CCSD(T)), on ωB97X-D3(BJ) structures, with a shared spin–orbit shift and, unless the value is vertical, zero-point energy. A member may never have been made. Each ion has the lowest form that any start reached. Other isomers weren't searched for, and may lie lower. Thresholds of attachment aren't checked against measurements."], "members": [{"member": "e⁻ + AsF → As⁻ + F", "ωB97M-V": 3.43, "PBE0-D3(BJ)": 3.37, "r²SCAN-D4": 3.44, "B2GP-PLYP-D3(BJ)": 3.46, "CCSD(T)": 3.39}, {"member": "e⁻ + AsFCl → AsCl⁻ + F", "ωB97M-V": 3.07, "PBE0-D3(BJ)": 3.03, "r²SCAN-D4": 3.16, "B2GP-PLYP-D3(BJ)": 3.09, "CCSD(T)": 3.04}, {"member": "e⁻ + AsFCl2 → AsCl2⁻ + F", "note": "The methods disagree on the spin of AsCl2⁻: the triplet is lower in r²SCAN-D4, by up to 0.04 eV. The relaxed AsCl2⁻ is taken as the singlet in every method.", "ωB97M-V": 2.75, "PBE0-D3(BJ)": 2.73, "r²SCAN-D4": 2.89, "B2GP-PLYP-D3(BJ)": 2.77, "CCSD(T)": 2.77}], "agreement": {"margin": 0.05, "all methods": {"on_each_member's_sign": {"agree": 3, "disagree": 0}, "on_each_pair's_order": {"agree": 3, "disagree": 0}}, "PBE0-D3(BJ) against ωB97M-V": {"on_each_member's_sign": {"agree": 3, "disagree": 0}, "on_each_pair's_order": {"agree": 3, "disagree": 0}, "mean_difference": -0.04, "mean_absolute_difference_as_percent_of_the_mean_size": 1.3, "mean_absolute_difference_in_changes_between_members_as_percent_of_their_mean_size": 5.9}, "r²SCAN-D4 against ωB97M-V": {"on_each_member's_sign": {"agree": 3, "disagree": 0}, "on_each_pair's_order": {"agree": 3, "disagree": 0}, "mean_difference": 0.08, "mean_absolute_difference_as_percent_of_the_mean_size": 2.6, "mean_absolute_difference_in_changes_between_members_as_percent_of_their_mean_size": 19.1}, "B2GP-PLYP-D3(BJ) against ωB97M-V": {"on_each_member's_sign": {"agree": 3, "disagree": 0}, "on_each_pair's_order": {"agree": 3, "disagree": 0}, "mean_difference": 0.0233, "mean_absolute_difference_as_percent_of_the_mean_size": 0.8, "mean_absolute_difference_in_changes_between_members_as_percent_of_their_mean_size": 1.5}, "CCSD(T) against ωB97M-V": {"on_each_member's_sign": {"agree": 3, "disagree": 0}, "on_each_pair's_order": {"agree": 3, "disagree": 0}, "mean_difference": -0.0167, "mean_absolute_difference_as_percent_of_the_mean_size": 1.0, "mean_absolute_difference_in_changes_between_members_as_percent_of_their_mean_size": 8.8}}}]}